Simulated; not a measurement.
{"formula": "Lu2Ti2O7", "space_group": "Fd-3m", "property": "surface energy and band edges", "of": {"face": "(1 1 1)", "terminations": ["3 O, with LuTi3 at 0.47 Å beneath it as cut", "3 O, with O at 0.25 Å beneath it as cut"]}, "method": {"name": "r²SCAN on a slab", "program": "dft"}, "notes": ["The cut breaks 9.2 Lu–O (2.16 to 2.44 Å) and 6.9 Ti–O (1.95 Å) bonds per nm², for the two new faces together.", "The slab's two sides differ, so its energy and stress are their means, and any pair of numbers is in the order of the terminations.", "The slab is bare and stoichiometric. A learned potential (PET-OMat) chose its cut.", "The remaining notes are on the crystal's structure and ground state.", "A real form can lie above another if it is made at high pressure or temperature. DFT can also misrank two forms, as r²SCAN puts rutile above anatase, and hcp Co above bcc.", "In a wide-gap oxide of Ti, V, Nb, Ta, Mo or W, the gap in r²SCAN is typically 0 to 15% below the measured edge of absorption, by our tests."], "caution": "Some of these results are doubtful; see the notes after them.", "values": {"mean_surface_energy_J_per_m2": null, "ionisation_energy_eV": null, "electron_affinity_eV": null}, "structure": {"origin_choice": 2, "cell": {"a": 9.999}, "sites": [["Lu", "16c", 0, 0, 0], ["Ti", "16d", 0.5, 0.5, 0.5], ["O", "8a", 0.125, 0.125, 0.125], ["O", "48f", 0.4179, 0.125, 0.125]], "relaxed_in": "r²SCAN", "starting_structure": "a calculated one from the Materials Project", "slab": {"atoms": 66, "thickness_A": 17.3, "surface_cell": {"a": 7.07, "b": 7.07, "gamma": 120.0}}}, "ground_state": {"method": "r²SCAN", "program": "dft", "energy_above_hull_meV_per_atom": 19, "magnetic_order": "none"}, "notes_on_the_results": {"notes": ["As cut, the slab has an electric field inside, from a polar cut or from charge that passes between its sides, and it wasn't relaxed. Another termination of this face needn't have one. Such a field tilts a slab's levels, and makes its energy depend on its thickness. So its figures are unreliable, and none is given as a value.", "The remaining notes are on the crystal's structure and ground state.", "The crystal lies 19 meV per atom above another structure of this formula, one built by analogy with a form of Tb₂Ti₂O₇, in space group P2_1."], "on_the_method": {"known_error": "None applies, since it gives no value."}}, "run_times": {"this_property": ["The learned potential PET-OMat, first guess at the structure, which DFT may not use (22 atoms): 11 s on 4 vCPUs (AMD EPYC).", "The learned potential PET-OMat, screening and relaxations of candidate slabs, 6 runs: from 2.2 min (at most 128 atoms, 1 face) to 10 min (at most 200 atoms, 1 face) on 16 vCPUs, summing to 29 min.", "r²SCAN single point, 19 runs: from 21 s (22 atoms, 99 k-points) to 19 min (176 atoms, 32 k-points, cell with vacuum) on 16 vCPUs, summing to 71 min.", "r²SCAN single point, 6 runs: from 9 s (22 atoms, 45 k-points) to 66 s (66 atoms, 4 k-points, cell with vacuum) on 4 vCPUs, summing to 2.7 min.", "r²SCAN relaxation in a fixed cell, 4 runs (cell with vacuum): from 47 s (66 atoms, 9 k-points, 9 steps) to 5.5 min (110 atoms, 6 k-points, 11 steps) on 16 vCPUs, summing to 9.6 min.", "r²SCAN single point with band energies, 2 runs (110 atoms, 9 k-points, cell with vacuum): 2.0 min (bands at 14 k-points) and 2.3 min (bands at 16 k-points) on 16 vCPUs (AMD EPYC).", "r²SCAN single point with band energies (22 atoms, 3×3×3 k-mesh, bands at 1 k-point): 5 s on 4 vCPUs (AMD EPYC).", "HSE06 single point with band energies (22 atoms, 3×3×3 k-mesh, bands at 2 k-points): 13 s on 16 vCPUs (AMD EPYC 9R45).", "HSE06 single point, 2 runs (66 atoms, 4 k-points, cell with vacuum): 23 to 53 min each on 16 vCPUs (AMD EPYC).", "Together these used 51 vCPU-hours.", "These runs were for 7 cuts of its faces together."]}}